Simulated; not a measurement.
{"formula": "AuSb2O6", "space_group": "P4_2/mnm", "property": "phonon spectrum", "method": {"name": "harmonic phonons by finite displacements in r²SCAN", "program": "Our DFT code for the forces and phonopy 4.13 for the interpolation, with our own scripts for the force constants and sums", "known_error": "In our tests of r²SCAN, 11 of 136 crystals with a measured structure had an imaginary mode, and in 7 crystals whose lowest mode was at 20i to 73i cm⁻¹, VASP's lay within 9 cm⁻¹ of it."}, "notes": ["The force constants are from frozen waves at 8 distinct wavevectors, on a superlattice that is at least 9 Å across.", "Its magnetic state has less symmetry than its space group, as has any distortion that comes with it, which can split modes, and where it makes two kinds of one named point, the softer is listed.", "The electrons are smeared by 0.15 eV, which weakens any anomaly that comes from the Fermi surface.", "The zone's boundary is listed only where a wave doubles the cell.", "The k-points can move a metal's low modes far: in our tests a denser mesh raised one by half in one metal, and made a large imaginary one real in another.", "The spectrum is that of this magnetic state, and weak moments that the real metal lacks could hide an instability.", "The dispersion's lines are in the reciprocal axes of the conventional cell, and run from Γ up to the wave that doubles the primitive cell. A point with * is interpolated, which is least sure for the lowest branches, and can make a real mode imaginary. On a superlattice under 10 Å across, a low mode with * can be off by half or more, as one was in our test of HfVGe. The moments make some equivalent directions unlike. Each line is only one of those, and its indices don't say which.", "A negative frequency is an imaginary one.", "The values leave out spin–orbit coupling.", "The remaining notes are on the crystal's structure and ground state.", "Without a U, r²SCAN can turn an insulating oxide or halide with moments into a metal.", "r²SCAN can give a metal moments that are too large, or that the real one lacks, and can choose the wrong order."], "caution": "Some of these results are doubtful; see the notes after them.", "values": {"has_imaginary_modes": true, "most_imaginary_frequency_cm-1": -191, "most_imaginary_at": "M", "highest_frequency_cm-1": 759, "optical_frequencies_at_gamma_cm-1": [-147, -146, 53, 61, 61, 93, 120, 132, 132, 157, 157, 181, 200, 211, 226, 227, 230, 246, 246, 248, 248, 253, 280, 283, 283, 292, 292, 369, 375, 382, 407, 429, 429, 437, 441, 474, 474, 496, 496, 542, 545, 573, 601, 637, 638, 642, 642, 645, 645, 754, 759], "frequencies_at_zone_boundary_cm-1": {"M": [-191, -191, 44, 44, 72, 72, 102, 102, 125, 125, 159, 159, 189, 189, 189, 189, 212, 212, 235, 235, 245, 245, 255, 255, 255, 255, 256, 256, 346, 346, 351, 351, 357, 357, 410, 410, 447, 447, 480, 480, 504, 504, 521, 521, 636, 636, 640, 640, 644, 644, 701, 701, 707, 707], "A": [-184, -184, 51, 51, 70, 70, 113, 113, 127, 127, 163, 163, 174, 174, 180, 180, 212, 212, 244, 244, 245, 245, 251, 251, 255, 255, 260, 260, 339, 339, 355, 355, 368, 368, 415, 415, 436, 436, 486, 486, 503, 503, 522, 522, 635, 635, 640, 640, 644, 644, 698, 698, 710, 710], "Z": [-126, -126, 36, 36, 74, 74, 86, 86, 87, 87, 104, 104, 162, 162, 192, 192, 206, 206, 242, 242, 247, 247, 255, 255, 261, 261, 288, 288, 289, 289, 367, 367, 372, 372, 423, 423, 448, 448, 477, 477, 496, 496, 542, 542, 589, 589, 637, 637, 643, 643, 645, 645, 757, 757], "R": [-124, -124, 63, 63, 98, 98, 109, 109, 110, 110, 147, 147, 157, 157, 185, 185, 205, 205, 219, 219, 223, 223, 251, 251, 255, 255, 277, 277, 326, 326, 329, 329, 392, 392, 414, 414, 445, 445, 450, 450, 494, 494, 502, 502, 613, 613, 616, 616, 661, 661, 714, 714, 730, 730], "X": [-117, -117, 64, 64, 100, 100, 104, 106, 108, 109, 144, 144, 159, 159, 162, 162, 200, 200, 214, 214, 246, 247, 250, 250, 263, 263, 268, 268, 319, 320, 329, 330, 391, 391, 423, 423, 438, 438, 452, 452, 488, 488, 507, 508, 609, 609, 619, 619, 661, 661, 717, 717, 725, 725]}, "dispersion_cm-1": {"(ζ, 0, 0)": {"ζ = 0": [-147, -146, 0, 0, 0, 53, 61, 61, 93, 120, 132, 132, 157, 157, 181, 200, 211, 226, 227, 230, 246, 246, 248, 248, 253, 280, 283, 283, 292, 292, 369, 375, 382, 407, 429, 429, 437, 441, 474, 474, 496, 497, 542, 545, 573, 601, 637, 638, 642, 642, 645, 645, 754, 759], "ζ = 1/4*": [-141, -124, 53, 57, 60, 73, 89, 92, 113, 122, 122, 130, 154, 162, 176, 179, 219, 223, 224, 231, 237, 238, 251, 257, 258, 266, 271, 277, 283, 297, 356, 367, 384, 415, 420, 426, 427, 442, 471, 474, 477, 486, 518, 532, 582, 604, 633, 634, 654, 655, 670, 671, 750, 751], "ζ = 1/2": [-116, -116, 64, 64, 100, 100, 106, 106, 109, 109, 144, 144, 160, 160, 162, 162, 200, 200, 213, 213, 247, 247, 250, 250, 263, 263, 268, 268, 321, 321, 330, 330, 392, 392, 423, 423, 438, 438, 451, 451, 488, 488, 507, 507, 609, 609, 619, 619, 661, 661, 718, 718, 725, 725]}, "(ζ, ζ, 0)": {"ζ = 0": [-147, -146, 0, 0, 0, 53, 61, 61, 93, 120, 132, 132, 157, 157, 181, 200, 211, 226, 227, 230, 246, 246, 248, 248, 253, 280, 283, 283, 292, 292, 369, 375, 382, 407, 429, 429, 437, 441, 474, 474, 496, 497, 542, 545, 573, 601, 637, 638, 642, 642, 645, 645, 754, 759], "ζ = 1/4*": [-166, -124, 49, 53, 67, 94, 107, 117, 118, 121, 134, 143, 146, 154, 164, 205, 209, 214, 226, 235, 243, 244, 248, 252, 258, 264, 274, 274, 276, 304, 359, 368, 369, 393, 420, 433, 438, 438, 458, 479, 492, 493, 511, 524, 593, 611, 635, 638, 640, 668, 676, 683, 740, 744], "ζ = 1/2": [-191, -191, 44, 44, 72, 72, 102, 102, 125, 125, 159, 159, 189, 189, 189, 189, 212, 212, 235, 235, 245, 245, 255, 255, 255, 255, 256, 256, 346, 346, 351, 351, 357, 357, 410, 410, 447, 447, 480, 480, 504, 504, 521, 521, 636, 636, 640, 640, 644, 644, 701, 701, 707, 707]}, "(0, 0, ζ)": {"ζ = 0": [-147, -146, 0, 0, 0, 53, 61, 61, 93, 120, 132, 132, 157, 157, 181, 200, 211, 226, 227, 230, 246, 246, 248, 248, 253, 280, 283, 283, 292, 292, 369, 375, 382, 407, 429, 429, 437, 441, 474, 474, 496, 497, 542, 545, 573, 601, 637, 638, 642, 642, 645, 645, 754, 759], "ζ = 1/4*": [-137, -136, 25, 25, 55, 59, 66, 66, 88, 114, 114, 123, 171, 174, 175, 175, 218, 218, 234, 237, 247, 247, 250, 251, 251, 276, 285, 286, 291, 291, 370, 372, 374, 386, 426, 426, 445, 445, 475, 475, 496, 496, 541, 544, 579, 598, 637, 637, 642, 642, 645, 645, 755, 759], "ζ = 1/2": [-126, -126, 36, 36, 74, 74, 86, 86, 87, 87, 104, 104, 162, 162, 192, 192, 206, 206, 242, 242, 247, 247, 255, 255, 261, 261, 288, 288, 289, 289, 367, 367, 372, 372, 423, 423, 448, 448, 477, 477, 496, 496, 542, 542, 589, 589, 637, 637, 643, 643, 645, 645, 757, 757]}}, "density_of_states": {"bin_width_cm-1": 40, "percent_of_modes": [0, 6, 7, 7, 5, 9, 13, 3, 3, 5, 6, 5, 7, 1, 1, 6, 5, 3, 3], "percent_imaginary": 3.7}, "mean_frequency_cm-1": null, "zero_point_energy_meV_per_atom": null, "vibrational_entropy_J_per_K_mol_atoms": null, "isochoric_heat_capacity_J_per_K_mol_atoms": null}, "structure": {"cell": {"a": 4.761, "c": 9.802}, "sites": [["Au", "2a", 0, 0, 0], ["Sb", "4e", 0, 0, 0.3317], ["O", "4f", 0.3189, 0.3189, 0], ["O", "8j", 0.2917, 0.2917, 0.3137]], "relaxed_in": "r²SCAN", "starting_structure": "a calculated one from the Alexandria database"}, "ground_state": {"method": "r²SCAN", "program": "our DFT code", "energy_above_hull_meV_per_atom": 109, "magnetic_order": "antiferromagnetic"}, "notes_on_the_results": {"notes": ["The imaginary modes weren't calculated again with more k-points, although too few can make one where the bands are steep.", "There are imaginary modes at 8 of the 8 wavevectors that were calculated. The lowest calculated mode is 191i cm⁻¹ at M. It has 97% of its kinetic energy on O. O moves furthest. So in r²SCAN the crystal would distort at 0 K, but that functional can invent such a mode in a magnetic metal. In our test it gave a stable ferromagnet (hcp Co) a mode of about 250i cm⁻¹ in two codes, where PBEsol has a real one at 266 cm⁻¹.", "The sums over the modes don't count as values, since they need every mode to be real. With every imaginary mode, which is 3.7% of all, taken as a real one of the same size, the sums over the zone give a mean frequency of 339 cm⁻¹, a zero-point energy of 63.0 meV per atom, and at 298 K an entropy of 21.1 and a heat capacity of 19.5 J/(K·mol of atoms). The lowest gap in the spectrum runs from 545 to 573 cm⁻¹.", "It's calculated as a metal, without LO–TO splitting, so if the real crystal has a gap, the top of each band of modes may be too low.", "The forces are those of its calculated antiferromagnetic order at 0 K.", "The remaining notes are on the crystal's structure and ground state.", "Another structure of this formula, one built by analogy with a form of CuSb₂O₆, in space group P2_1/c, lies 13 meV per atom below the crystal."]}, "run_times": {"this_property": ["Our DFT code, r²SCAN single point, 132 runs (spin-polarised): from 44 s (36 atoms, 96 k-points) to 5.2 min (72 atoms, 48 k-points) on 16 vCPUs, summing to 5.0 h.", "phonopy, phonon spectrum and thermal properties from given force constants (18 atoms): 2 s on 4 vCPUs (AMD EPYC).", "phonopy, phonon density of states from given force constants (18 atoms): 2 s on 4 vCPUs (AMD EPYC).", "phonopy, phonon dispersion from given force constants (18 atoms): 1 s on 4 vCPUs (AMD EPYC).", "Together these used 80 vCPU-hours."]}}